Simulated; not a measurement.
{"material": "amorphous NbTaO₅ on GaN", "family": "amorphous insulators on GaN and silicon carbide", "design": {"channel": "GaN", "host": "Nb", "guest": "Ta", "share": 0.5, "nitrogen": 0}, "what": "one cell of amorphous NbTaO₅", "formula": "Nb14Ta14O70", "method": "Quenched from the melt with the learned potential PET-MAD, which also gave the vibrations, and relaxed with its cell in r²SCAN (our DFT code). The gap with vibrations is from one snapshot, so its difference from the gap at rest is noisy. A gap is at Γ. It passes over one filled level for every 20 anions, and up to as many empty ones that are spread over fewer than ten atoms. Our DFT code is version 0.2.0, and VASP is version 6.6.1, in our patched build r10. PET-MAD gives forces in two ways, as the gradient of its energy and by a quicker direct prediction, which needn't agree with it. This cell was quenched with the gradient, and the glasses in the method's own check against measurements with the direct forces. The optical permittivity is from r²SCAN in VASP.", "check_against_measurements": {"summary": "Barriers for holes were compared with 18 photoemission values from three groups, mostly of simple oxides on GaN. A change of insulator within one group's values was 0.63 eV off, against 1.03 eV for predicting no change, but among the metal oxides alone it was hardly better than predicting no change. Barriers for electrons failed the same check (1.6 eV off, no better than no change), and oxynitrides, the interface's own dipole and the other properties are unchecked.", "properties": {"barrier for holes": {"bar": "missed, with an error in a change of 0.63 eV, where 0.5 was allowed and predicting no change gives 1.03", "least_change_taken_as_resolved": "0.65 eV"}}, "failed": {"barrier for electrons": "an error in a change of 1.63 eV, against a bar of 0.50 and 1.60 for predicting no change"}}, "known_limit": "Against 12 measured cases on GaN and SiC, ten of this method's conduction edges were within about 0.8 eV, as often high as low. MgO's was about 3 eV too low, and that of an oxide of Al and Ti 1.5 eV too high. So a change in the barrier for electrons between insulators was no better than predicting none.", "caveats": ["By our own rule, a cell is partly crystallised if its cations' strongest Bragg peak is over half a perfect crystal's. Glassy ones have 0.15 to 0.4 of it, and some lie between.", "The hybrid's gaps of these glasses can miss those of real films by about 2 eV either way. Silica's is 9.9 eV against a measured 8.9 (Afanas'ev and Stesmans, 2000), and MgO's barriers on GaN are 2.3 eV for holes and 0.1 for electrons, against a measured 1.2 and 2.8 (Supardan and colleagues, 2019)."], "quench_ps": 13.8, "partly_crystallised": false, "density_g_cm3": 5.307, "optical_permittivity_zz": 3.943, "gap_ev": {"r2scan": 3.552, "hse06": 4.596, "dielectric_dependent_pbe0": 5.395, "dielectric_dependent_pbe0_with_vibrations": 5.28}, "cations": {"Nb": {"anions_around": 5.357, "median_bond_angstrom": 1.944}, "Ta": {"anions_around": 5.5, "median_bond_angstrom": 1.957}}, "largest_force_left_ev_angstrom": 0.028, "structure_from_learned_potential": {"lattice_angstrom": [[11.652, 0.0, 0.0], [0.0, 11.652, 0.0], [0.0, 0.0, 11.652]], "sites_fractional": [["O", 0.6867, 0.5752, 0.6956], ["Nb", 0.689, 0.695, 0.2266], ["Nb", 0.2699, 0.3301, 0.1923], ["O", 0.56, 0.2376, 0.9221], ["Ta", 0.9686, 0.2572, 0.5634], ["Ta", 0.1472, 0.7817, 0.8986], ["O", 0.5718, 0.5858, 0.1903], ["O", 0.545, 0.5676, 0.5429], ["O", 0.5769, 0.8151, 0.1741], ["O", 0.9231, 0.3307, 0.4319], ["O", 0.7659, 0.7082, 0.0678], ["O", 0.5474, 0.7952, 0.8892], ["O", 0.454, 0.5918, 0.755], ["O", 0.9891, 0.6466, 0.1148], ["O", 0.3185, 0.1025, 0.4071], ["Ta", 0.676, 0.6707, 0.5448], ["O", 0.1708, 0.6213, 0.9311], ["O", 0.4348, 0.9593, 0.035], ["O", 0.7281, 0.347, 0.3112], ["Nb", 0.8489, 0.059, 0.9257], ["O", 0.9828, 0.0901, 0.2305], ["Ta", 0.528, 0.9541, 0.5708], ["O", 0.1523, 0.9205, 0.3765], ["O", 0.9227, 0.5893, 0.7207], ["O", 0.8831, 0.1249, 0.606], ["O", 0.3149, 0.7392, 0.8276], ["O", 0.9929, 0.5008, 0.317], ["O", 0.1845, 0.018, 0.1632], ["O", 0.4115, 0.6692, 0.0493], ["Ta", 0.4708, 0.7603, 0.7659], ["O", 0.7924, 0.5722, 0.2555], ["Ta", 0.2987, 0.0271, 0.7688], ["O", 0.5487, 0.2089, 0.3494], ["Ta", 0.1777, 0.86, 0.217], ["O", 0.8649, 0.3528, 0.6544], ["O", 0.7984, 0.2081, 0.8945], ["O", 0.8113, 0.7647, 0.5954], ["Ta", 0.6904, 0.3336, 0.9351], ["Nb", 0.8989, 0.791, 0.0825], ["O", 0.9927, 0.8042, 0.9468], ["O", 0.8037, 0.8301, 0.2381], ["Ta", 0.8125, 0.4767, 0.7399], ["Nb", 0.0862, 0.5787, 0.2183], ["O", 0.6002, 0.4727, 0.9764], ["Ta", 0.4817, 0.5177, 0.0704], ["O", 0.4752, 0.1101, 0.566], ["O", 0.202, 0.8112, 0.061], ["Nb", 0.189, 0.0441, 0.468], ["O", 0.4029, 0.3828, 0.7312], ["O", 0.2285, 0.0095, 0.6199], ["Ta", 0.6581, 0.2145, 0.2279], ["O", 0.0731, 0.1531, 0.4776], ["O", 0.2555, 0.2167, 0.079], ["O", 0.208, 0.9411, 0.8628], ["O", 0.6652, 0.7167, 0.3901], ["O", 0.8535, 0.9531, 0.0547], ["Ta", 0.5343, 0.0841, 0.9758], ["Nb", 0.8517, 0.9681, 0.6085], ["O", 0.2041, 0.4807, 0.1649], ["O", 0.5741, 0.7806, 0.631], ["O", 0.1077, 0.2775, 0.2165], ["O", 0.5156, 0.3466, 0.5431], ["O", 0.0056, 0.8663, 0.2015], ["O", 0.0902, 0.3131, 0.651], ["Nb", 0.4354, 0.82, 0.1107], ["O", 0.3328, 0.3059, 0.3355], ["Ta", 0.5363, 0.4552, 0.666], ["Nb", 0.2956, 0.5636, 0.8442], ["O", 0.6765, 0.0274, 0.9439], ["Nb", 0.8756, 0.9773, 0.2746], ["Nb", 0.0979, 0.1451, 0.1217], ["Nb", 0.2502, 0.321, 0.6984], ["O", 0.4253, 0.3927, 0.15], ["O", 0.3607, 0.4734, 0.9521], ["O", 0.8607, 0.9856, 0.7862], ["O", 0.873, 0.9718, 0.4288], ["Nb", 0.8328, 0.4568, 0.3639], ["O", 0.6897, 0.9735, 0.5836], ["O", 0.0422, 0.6613, 0.5131], ["Ta", 0.4313, 0.231, 0.4589], ["O", 0.78, 0.5359, 0.4902], ["O", 0.4116, 0.9079, 0.6964], ["O", 0.6511, 0.3784, 0.7579], ["O", 0.0985, 0.7515, 0.7466], ["Nb", 0.9812, 0.7216, 0.6321], ["O", 0.4926, 0.9054, 0.4358], ["O", 0.4342, 0.0694, 0.8437], ["O", 0.8192, 0.44, 0.894], ["O", 0.2446, 0.1828, 0.783], ["O", 0.2962, 0.2803, 0.5563], ["O", 0.7513, 0.0886, 0.2512], ["O", 0.2052, 0.4781, 0.7458], ["O", 0.7112, 0.2978, 0.0927], ["O", 0.3428, 0.8422, 0.2383], ["O", 0.1581, 0.702, 0.2825], ["O", 0.9994, 0.1214, 0.992], ["O", 0.5482, 0.1436, 0.1291], ["O", 0.9905, 0.8927, 0.6062]]}, "structure_after_r2scan": {"lattice_angstrom": [[11.729, -0.198, -0.174], [-0.198, 11.666, -0.311], [-0.174, -0.311, 11.343]], "sites_fractional": [["O", 0.6776, 0.5773, 0.7122], ["Nb", 0.6957, 0.6924, 0.2294], ["Nb", 0.2789, 0.3345, 0.1981], ["O", 0.5689, 0.2295, 0.9187], ["Ta", 0.9804, 0.2661, 0.5791], ["Ta", 0.1294, 0.7801, 0.8796], ["O", 0.5733, 0.5875, 0.1787], ["O", 0.5302, 0.5641, 0.5526], ["O", 0.5808, 0.8142, 0.1741], ["O", 0.9629, 0.3763, 0.4675], ["O", 0.763, 0.6973, 0.0611], ["O", 0.5223, 0.8113, 0.9095], ["O", 0.4491, 0.595, 0.7688], ["O", 0.9857, 0.6432, 0.0927], ["O", 0.3208, 0.1067, 0.391], ["Ta", 0.6622, 0.6643, 0.5509], ["O", 0.1507, 0.6196, 0.915], ["O", 0.4395, 0.9681, 0.0535], ["O", 0.7694, 0.3515, 0.3291], ["Nb", 0.8492, 0.0586, 0.9299], ["O", 0.9986, 0.0855, 0.2338], ["Ta", 0.5237, 0.9468, 0.571], ["O", 0.1513, 0.9286, 0.3715], ["O", 0.9101, 0.603, 0.7273], ["O", 0.8872, 0.1309, 0.6033], ["O", 0.302, 0.7422, 0.8237], ["O", 0.9983, 0.4928, 0.2845], ["O", 0.1933, 0.0144, 0.1586], ["O", 0.4047, 0.6581, 0.028], ["Ta", 0.4577, 0.7632, 0.771], ["O", 0.7985, 0.5836, 0.2746], ["Ta", 0.2942, 0.0213, 0.7684], ["O", 0.5677, 0.217, 0.3599], ["Ta", 0.1809, 0.858, 0.2095], ["O", 0.8731, 0.3563, 0.6721], ["O", 0.801, 0.2106, 0.9141], ["O", 0.7964, 0.767, 0.6065], ["Ta", 0.6944, 0.3346, 0.9406], ["Nb", 0.8987, 0.7814, 0.0708], ["O", 0.9749, 0.7999, 0.9221], ["O", 0.8052, 0.828, 0.2337], ["Ta", 0.8078, 0.4804, 0.7501], ["Nb", 0.0888, 0.5764, 0.1943], ["O", 0.5858, 0.4668, 0.9579], ["Ta", 0.4756, 0.5101, 0.0599], ["O", 0.4795, 0.1034, 0.5616], ["O", 0.1782, 0.8066, 0.0478], ["Nb", 0.19, 0.0608, 0.4598], ["O", 0.4175, 0.3723, 0.7509], ["O", 0.2279, 0.0184, 0.612], ["Ta", 0.6745, 0.2291, 0.2376], ["O", 0.0745, 0.1667, 0.4757], ["O", 0.2609, 0.216, 0.0784], ["O", 0.1941, 0.9386, 0.855], ["O", 0.6558, 0.7131, 0.3963], ["O", 0.8567, 0.9526, 0.0562], ["Ta", 0.5404, 0.081, 0.9798], ["Nb", 0.8487, 0.9737, 0.5974], ["O", 0.2133, 0.479, 0.1622], ["O", 0.5666, 0.7818, 0.6436], ["O", 0.1247, 0.2724, 0.2293], ["O", 0.514, 0.3474, 0.553], ["O", 0.0039, 0.8616, 0.1938], ["O", 0.098, 0.2973, 0.6869], ["Nb", 0.4485, 0.8168, 0.0937], ["O", 0.3487, 0.3157, 0.3451], ["Ta", 0.5375, 0.4588, 0.6821], ["Nb", 0.2893, 0.5684, 0.8553], ["O", 0.6786, 0.0231, 0.9441], ["Nb", 0.8793, 0.9824, 0.2595], ["Nb", 0.111, 0.1415, 0.1214], ["Nb", 0.2663, 0.3123, 0.714], ["O", 0.4323, 0.3889, 0.149], ["O", 0.3365, 0.4589, 0.9535], ["O", 0.8606, 0.9922, 0.7818], ["O", 0.8689, 0.9789, 0.4195], ["Nb", 0.8613, 0.4772, 0.3873], ["O", 0.6868, 0.9716, 0.5793], ["O", 0.9718, 0.6306, 0.4843], ["Ta", 0.4402, 0.2267, 0.4585], ["O", 0.7645, 0.5365, 0.5059], ["O", 0.398, 0.8992, 0.6868], ["O", 0.6592, 0.3742, 0.7562], ["O", 0.0921, 0.744, 0.7172], ["Nb", 0.956, 0.7165, 0.6164], ["O", 0.4851, 0.8911, 0.4322], ["O", 0.436, 0.0527, 0.8459], ["O", 0.8195, 0.4501, 0.9077], ["O", 0.2578, 0.1776, 0.8008], ["O", 0.2998, 0.2587, 0.5684], ["O", 0.768, 0.1048, 0.239], ["O", 0.2285, 0.4792, 0.7293], ["O", 0.7047, 0.3263, 0.1056], ["O", 0.3405, 0.8281, 0.2147], ["O", 0.1496, 0.7029, 0.2762], ["O", 0.004, 0.1204, 0.9919], ["O", 0.5612, 0.155, 0.1334], ["O", 0.978, 0.886, 0.5934]]}, "run_times": ["r²SCAN and HSE06 on the channel's crystal in our DFT code (4 atoms): 11 s on 16 vCPUs (Intel Xeon).", "melt and quench of the insulator on the channel with PET-MAD, 10 runs (282 atoms): 754 to 1,486 s each on 16 vCPUs (AMD EPYC, Intel Xeon).", "r²SCAN relaxation of the stack in our DFT code, 10 runs (372 atoms): 344 to 910 s each on 16 vCPUs (AMD EPYC, Intel Xeon).", "melt, quench and vibrations of the glass with PET-MAD, on its energy's gradient, 6 runs (98 atoms): 2,170 to 2,388 s each on 4 vCPUs (Intel Xeon).", "r²SCAN relaxation of the glass in our DFT code, 6 runs (98 atoms): 150 to 991 s each on 16 vCPUs (AMD EPYC, Intel Xeon).", "levels of the glass in our DFT code, once with HSE06 and twice with dielectric-dependent PBE0, 6 runs (98 atoms): 234 to 386 s each on 16 vCPUs (AMD EPYC)."]}